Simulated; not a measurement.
{"formula": "ScVO4", "space_group": "I4_1/amd", "property": "point defect", "of": {"defect": "V on Sc's site"}, "method": {"name": "r²SCAN supercell at one k-point, searched from several starting structures in PBEsol, relaxed in VASP, given its energies by single points in our DFT code, corrected for its size, and set against HSE06's band edges, with VASP's changes of energy in a larger supercell of 192 atoms", "program": "VASP 6.6.1 for the supercells' structures, with our DFT code for their energies, our DFT code for the band edges and the permittivity, and pydefect 0.10.1 for the correction", "known_error": "This sort of defect wasn't checked systematically, but donors' levels deeper than 0.1 eV were 0.4 eV from measured ones on average, and anion vacancies' 0.6 eV; formation energies were 0.5 eV off for Schottky and Frenkel pairs, nearly all in halides, and a like calculation of neutral oxygen vacancies was 0.8 eV off; those tests had no larger supercell. All those tests but the oxygen vacancies' had VASP's energies for the supercells, and not our DFT code's. The cells weren't relaxed again in our DFT code, which would usually change the energies only slightly. A capture's relaxation and emission peak are more sensitive to that."}, "notes": ["Charges from +2 to 0 were calculated, in a supercell of 72 atoms whose images lie 9.6 Å apart. There, at one mean-value k-point, away from Γ, VASP relaxed 13 defect structures with PBEsol, and then, with r²SCAN, the best at each charge that the defect held. A relaxation stops, often at its first step in the second functional, once it is predicted to gain under 4 meV more in the first or 8 meV in the second, and that gain is counted. One that runs out of steps may have up to 50 meV left. The size correction (after Kumagai and Oba) uses a static permittivity of 13 to 28 by axis.", "Only the nearest neighbours are listed, so longer bonds may be left out. In such a compound of V, HSE06's gap may be too wide as well as too narrow, and the levels' depths err with it. The edges' error also passes into the formation energies of charged states, and of those with a shallow or localised carrier.", "The remaining notes are on the crystal's structure and ground state.", "In our tests on thirteen oxides of pentavalent V, the gap in r²SCAN was from 13% narrower than the measured one to 30% wider, and more often wider."], "caution": "Some of these results are doubtful; see the notes after them.", "structure": {"origin_choice": 2, "cell": {"a": 6.781, "c": 6.116}, "sites": [["Sc", "4a", 0, 0.75, 0.125], ["V", "4b", 0, 0.25, 0.375], ["O", "16h", 0, 0.0571, 0.197]], "relaxed_in": "r²SCAN", "starting_structure": "a measured one from the Crystallography Open Database"}, "values": {"host_band_gap_eV": 4.16, "stable_charges": [2, 1, 0], "further_charges_may_be_stable": true, "transition_levels": [{"charges": "+2/+1", "above_valence_band_eV": 1.59, "below_conduction_band_eV": 2.57}, {"charges": "+1/0", "above_valence_band_eV": 2.28, "below_conduction_band_eV": 1.88}], "formation_energy_with_fermi_level_at_valence_band_top_eV": {"+2": -2.92, "+1": -1.33, "0": 0.95}, "formation_energy_with_fermi_level_in_mid_gap_eV": 0.76, "growth_for_these_energies": {"favours_the_defect": "most", "chemical_potentials_from_elements_at_0_K_eV": {"V": -3.98, "Sc": -7.05}, "in_equilibrium_with": ["solid V₉O₁₇", "solid V₆O₁₃ from the Materials Project"]}, "opposite_growth": {"chemical_potentials_from_elements_at_0_K_eV": {"V": -6.43, "Sc": -7.99}, "in_equilibrium_with": ["O₂ gas at 1000 K and 1 bar", "solid Sc₂O₃ from the Materials Project"], "adds_to_formation_energy_eV": 1.51}, "unpaired_electrons": {"+2": 0, "+1": 1, "0": 2}, "capture_of_a_carrier": {"charge_before": 0, "captures": "hole", "zero_phonon_line_eV": 2.28, "relaxation_energy_eV": 0.67, "mean_phonon_energy_meV": 92, "huang_rhys_factor": null, "classical_barrier_to_nonradiative_capture_eV": null, "emission_peak_if_radiative_eV": 1.61, "emission_width_at_300_K_eV": 0.6}}, "ground_state": {"method": "r²SCAN", "program": "our DFT code", "energy_above_hull_meV_per_atom": 0, "magnetic_order": "none"}, "notes_on_the_results": {"notes": ["Aligned by the mean electrostatic potential, HSE06's valence-band top lies 0.65 eV below r²SCAN's, and its conduction-band bottom 0.53 eV above r²SCAN's, whose gap is 2.99 eV with the supercell's settings. Unless it is said below, a deep level stays put while those edges move, so its depth changes by that edge's shift.", "The formation energies and levels are from single points in our DFT code with r²SCAN, at the same k-point, on the structures that VASP relaxed: the perfect cell's and the defect's at charges of +2, +1 and 0. The elements' energies are our DFT code's too, as the chemical potentials are. The structures, the spins, the orbitals that decide which states count, the changes in the larger supercell and the relaxation that follows a capture are VASP's. So are r²SCAN's own gap and band edges above.", "With r²SCAN, VASP also relaxed the states that are stable or nearly so in a larger supercell, of 192 atoms whose images lie 13.6 Å apart, and corrected them likewise. That changed their energies by +0.18 eV at +2, +0.05 eV at +1 and −0.03 eV at 0. The results include those changes, while the structures, the relaxation that follows a capture and any other state's energy are the first cell's. Counting from the valence-band top, the first cell alone gave (+2/+1) at 1.72 eV; (+1/0) at 2.35 eV. A still larger cell might move (+2/+1) by up to as much again, either way.", "At a charge of +2, it has 8 O at 1.85 to 2.41 Å, where Sc had 8 O at 2.13 to 2.36 Å. At a charge of +1, with one unpaired electron and 82% of the atoms' spin on one V, it has 7 O at 1.87 to 2.23 Å, where Sc had 8 O at 2.13 to 2.36 Å (of which 1 O is now 3.00 Å away). At a charge of 0, with two unpaired electrons and 86% of the atoms' spin on one V, it has 7 O at 1.97 to 2.24 Å, where Sc had 8 O at 2.13 to 2.36 Å (of which 1 O is now 2.94 Å away).", "At a charge of 0 the defect can capture a hole from the valence-band top, which frees 2.28 eV. The atoms then move, and give 0.67 eV to phonons, so the emission peaks at 1.61 eV. Of that relaxation, 0.32 eV is the correction for the cell's size, mostly for the ions' polarisation beyond it. The motion and its forces are only those within the cell. By the forces that set off that motion, the phonons' mean energy is 92 meV. That makes the band 0.58 eV wide at half its height in the cold, and 0.60 eV at 300 K. The classical barrier to capture and the Huang–Rhys factor are too sensitive to the small forces that were left on the initial structure to be given. Any error in HSE06's gap passes into these energies. Stiff modes rule the phonons' mean energy, and far softer ones may rule the atoms' motion, so a Huang–Rhys factor made from that energy couldn't be trusted. This isn't the light of a transition within V's own d or f shells, which wasn't calculated. In our tests in GaN, this method's emission peaks were 0.15 to 0.9 eV too low.", "Where V has a partly filled d or f shell, its levels are less sure, since r²SCAN misplaces such a shell. No run was made at a negative charge, since the search stops where PBEsol shows no level of the defect's own for more electrons, so such a state isn't ruled out.", "O₂ is taken as no richer than at 1000 K and 1 bar, and all else is at 0 K. With the Fermi level less than 1.46 eV above the valence-band top its energy is below zero, so it would form until it had pushed the Fermi level back."]}, "run_times": {"this_property": ["Our DFT code, r²SCAN single point, 5 runs: from 4 s (12 atoms, 4×4×4 k-mesh) to 1.9 min (72 atoms, 1 k-point, spin-polarised, charged cell) on 4 vCPUs (Intel Xeon), summing to 5.2 min.", "Our DFT code, HSE06 single point (12 atoms, 32 k-points): 7 s on 16 vCPUs (AMD EPYC).", "Our DFT code, r²SCAN single point with band energies (12 atoms, 5×5×5 k-mesh, bands at 4 k-points): 4 s on 4 vCPUs (Intel Xeon).", "Our DFT code, r²SCAN DFPT Γ-point phonons, permittivity and Born charges with their ground state (12 atoms, 4×4×4 k-mesh, further k-points of its own for the field's response): 4 s on one H100 GPU.", "pydefect, finite-size charge corrections, 12 runs: 2 to 11 s each on 4 vCPUs, summing to 45 s.", "Its runs, timed or not, include those on the perfect crystal, and any on an element, but not those behind its hull of competing phases."]}}